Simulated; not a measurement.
{"formula": "Mg5TeSe4", "space_group": "P3m1", "property": "relaxed structure and formation energy", "method": {"name": "r²SCAN+rVV10", "program": "dft", "known_error": "On compounds with a large volume per atom in our tests, it missed measured formation enthalpies by 0.06 eV per atom and volumes by 1.7% on average. Its competing phases and elements may have used any of our builds. Put on one zero, their energies agreed within 0.13 meV per atom in nine of ten, but about one magnetic run in fifty ended in another state."}, "notes": ["A learned potential took the relaxation's first steps, and DFT finished it. No distortion of lower symmetry was looked for, except any that an order of spins or orbitals brings, so the crystal may be unstable against one.", "The values with spin–orbit coupling rest on a further run, with no atom moved. All the others leave it out.", "The hull is built from a list of measured and predicted phases of these elements, in the same method. Most of those were relaxed by a learned potential and then loosely by DFT, which in a few left the potential's cell as it was.", "A label such as Mg1 counts that element's sites, in the structure's order.", "The formation energy is relative to hcp Mg, trigonal Te and trigonal Se.", "Our list of phases has no other structure of this formula, so none was compared.", "The gap in r²SCAN+rVV10 is typically 20 to 30% too narrow, by our tests.", "With spin–orbit coupling a gap in r²SCAN+rVV10 is usually too narrow, so it needn't be nearer the real one than the gap without."], "values": {"formation_energy_eV_per_atom": -1.354, "energy_above_hull_meV_per_atom": 31, "cohesive_energy_eV_per_atom": 3.59, "band_gap_eV": 2.11, "gap_is_direct": true, "least_direct_gap_eV": 2.11, "density_g_per_cm3": 3.42, "volume_Å3_per_atom": 27.41, "magnetic_order": "none", "formation_energy_with_spin_orbit_eV_per_atom": -1.351, "band_gap_with_spin_orbit_eV": 1.85, "least_direct_gap_with_spin_orbit_eV": 1.85, "dimensions_of_bonding": 3, "is_polar": true, "nearest_neighbours_Å": {"Mg–Se": 2.57, "Mg–Te": 2.71}, "neighbours": {"Mg1 and Mg5": "3 Se at 2.59 Å and 1 Te at 2.79 Å [MgSe₃Te tetrahedron]", "Mg2, Mg3, Mg4, Mg6, Mg7 and Mg8": "4 Se at 2.57 to 2.59 Å [MgSe₄ tetrahedron]", "Mg9 and Mg10": "1 Se at 2.57 Å and 3 Te at 2.71 Å [MgSeTe₃ tetrahedron, angles 104 to 114°]", "Te1 and Te2": "4 Mg at 2.71 to 2.79 Å", "Se1, Se2, Se3, Se4, Se5, Se6, Se7 and Se8": "4 Mg at 2.57 to 2.59 Å"}, "lowest_mixture_of_other_formulas": [{"formula": "MgSe", "space_group": "Fm-3m", "share_of_atoms": 0.8, "formation_energy_eV_per_atom": -1.473, "structure_is_from": "the Materials Project"}, {"formula": "MgTe", "space_group": "P6_3mc", "share_of_atoms": 0.2, "formation_energy_eV_per_atom": -1.029, "structure_is_from": "the Materials Project"}], "energy_above_that_mixture_meV_per_atom": 31}, "structure": {"cell": {"a": 4.278, "c": 34.591}, "sites": [["Mg", "1a", 0, 0, 0], ["Mg", "1a", 0, 0, 0.1933], ["Mg", "1a", 0, 0, 0.3869], ["Mg", "1a", 0, 0, 0.5804], ["Mg", "1a", 0, 0, 0.7903], ["Mg", "1b", "1/3", "2/3", 0.0966], ["Mg", "1b", "1/3", "2/3", 0.2901], ["Mg", "1b", "1/3", "2/3", 0.4836], ["Mg", "1b", "1/3", "2/3", 0.6771], ["Mg", "1b", "1/3", "2/3", 0.8869], ["Te", "1a", 0, 0, 0.7096], ["Te", "1a", 0, 0, 0.9193], ["Se", "1a", 0, 0, 0.119], ["Se", "1a", 0, 0, 0.3125], ["Se", "1a", 0, 0, 0.506], ["Se", "1b", "1/3", "2/3", 0.0222], ["Se", "1b", "1/3", "2/3", 0.2157], ["Se", "1b", "1/3", "2/3", 0.4093], ["Se", "1b", "1/3", "2/3", 0.6028], ["Se", "1b", "1/3", "2/3", 0.8125]], "relaxed_in": "r²SCAN+rVV10", "before_relaxation": {"source": "a calculated one from the Alexandria database", "space_group": "P3m1", "cell": {"a": 4.329, "c": 34.974}, "sites": [["Mg", "1a", 0, 0, 0], ["Mg", "1a", 0, 0, 0.1934], ["Mg", "1a", 0, 0, 0.3872], ["Mg", "1a", 0, 0, 0.5808], ["Mg", "1a", 0, 0, 0.7902], ["Mg", "1b", "1/3", "2/3", 0.0966], ["Mg", "1b", "1/3", "2/3", 0.2903], ["Mg", "1b", "1/3", "2/3", 0.484], ["Mg", "1b", "1/3", "2/3", 0.6775], ["Mg", "1b", "1/3", "2/3", 0.8869], ["Te", "1a", 0, 0, 0.7096], ["Te", "1a", 0, 0, 0.9192], ["Se", "1a", 0, 0, 0.119], ["Se", "1a", 0, 0, 0.3128], ["Se", "1a", 0, 0, 0.5064], ["Se", "1b", "1/3", "2/3", 0.0222], ["Se", "1b", "1/3", "2/3", 0.2158], ["Se", "1b", "1/3", "2/3", 0.4096], ["Se", "1b", "1/3", "2/3", 0.6032], ["Se", "1b", "1/3", "2/3", 0.8126]]}}, "notes_on_the_results": {"notes": ["Through its 0 to 3 Te and 1 to 4 Se, each Mg shares corners with 12 Mg (Mg–Se/Te–Mg 104 to 114°).", "The relaxed crystal is itself among the listed phases, one from Alexandria.", "No moments survive from a start with parallel spins.", "The band gap is direct, at Γ."]}, "run_times": {"relaxation_and_ground_state": ["The learned potential PET-MAD, first guess at the structure, which DFT may not use (20 atoms): 10 s on 4 vCPUs (Intel Xeon).", "r²SCAN+rVV10 single point, 2 runs (20 atoms): 23 s (25 k-points) and 48 s (27 k-points, spin-polarised) on 4 vCPUs (AMD EPYC).", "r²SCAN+rVV10 single point (20 atoms, 144 k-points): 18 s on 16 vCPUs (AMD EPYC).", "r²SCAN+rVV10 relaxation (20 atoms, 27 k-points, 5 steps): 15 s on 16 vCPUs (AMD EPYC).", "r²SCAN+rVV10 single point with band energies (20 atoms, 27 k-points, bands at 26 k-points): 22 s on 16 vCPUs (AMD EPYC).", "r²SCAN+rVV10 single point with band energies (20 atoms, 27 k-points, bands at 6 k-points): 34 s on 4 vCPUs (AMD EPYC).", "r²SCAN+rVV10+SOC single point with band energies, 2 runs (20 atoms, 25 k-points): 24 s (with a search for the band edges over many further k-points) and 28 s (bands at 7 k-points) on 16 vCPUs (AMD EPYC).", "Together these used 36 vCPU-minutes."]}}